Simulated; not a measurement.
{"material": "amorphous SiO₂/largely crystalline HfO₂ with an oxide layer of 50% In and 50% Nb, at 10.9×10¹⁴ cations/cm²", "family": "thinner and thicker dipole layers between amorphous silica and largely crystalline hafnia", "design": {"dopant": "Nb", "codopant": "In", "share": 50, "cations": 12}, "added_cations_1e14_per_cm2": {"In": 5.44, "Nb": 5.44}, "method": "Learned potentials made this structure. NEP89 quenched the two films, and PET-MAD relaxed them, and then, with every mass set to 25 u, melted the middle of the stack at 5000 K, held it at 3200 K for 4.5 ps, cooled it to 1400 K in 9 ps and then to 100 K, and relaxed it. r²SCAN at 500 eV (PAW, Γ point, dipole correction) then relaxed it for up to 12 steps, towards 0.12 eV/Å. Atoms tagged 0 stayed where the potentials put them, and those tagged 2 moved as one body. The undoped stacks' and crystalline oxides' values were calculated beforehand in the DFT code, with the same PAW files. A threshold shift is the vacuum step of a blank, which is the same stack with a layer of HfO₂, less this stack's. The blank's layer has as many cations as this one. What HSE06 adds to the blank is taken from a blank with eight. No cell was tested for whether bonds still join the silica to the hafnia.", "check_against_measurements": "At this dose the method failed its check. With La, Al and Y, mean shifts from the blank were 0.37 V off, where predicting no shift gives 0.29, though the three came out in the measured order. From the stack with no layer, which wasn't the check's zero, they were 0.20 V off. The measured values were interpolated or scaled from other doses, and the other elements and quantities are unchecked at this one. No measured shift was compared for In. No measured shift was compared for Nb.", "limits": "There is no silicon channel, gate metal or fixed charge, and the layer was put at the interface by hand. The potentials have no explicit long-range electrostatics. PET-MAD's energies favour large dipoles more than r²SCAN's do, so it probably exaggerates differences between layers. The slab's free faces can set its gap. The melt's height is fixed by an assumed volume for each oxide, which the added thickness mostly repeats.", "note": "This is one small glass. Its step scatters from glass to glass by 0.6 to 1.2 V, depending on the layer, so only the mean of many is a prediction. A state's shares are as the DFT code divides it among the atoms, and another division would give other shares.", "zero_of_the_shifts": "The blank only adds HfO₂ to HfO₂, which should shift nothing, yet its vacuum step lies 0.41 ± 0.05 V from that of the stack with no layer, for an unknown cause. So the zero of these shifts is unsure by about that much, and those from the blank were mostly more negative than the measured ones. This layer's mean shift is negative from the blank and positive from the stack with no layer, so the calculation doesn't show which way it moves a threshold.", "threshold_shift_of_all_cells_V": {"mean": -0.185, "standard_error": 0.071, "cells": 127, "mean_from_the_stack_with_no_layer": 0.226}, "r2SCAN": {"vacuum_step_hafnia_less_silica_eV": -1.54, "slab_gap_eV": 3.525, "highest_filled_state_shares": {"O": 0.96, "Si": 0.0, "Hf": 0.02, "Nb": 0.02, "In": 0.01}, "lowest_empty_state_shares": {"O": 0.44, "Si": 0.02, "Hf": 0.04, "Nb": 0.25, "In": 0.25}, "threshold_shift_V": -0.351, "largest_force_left_eV_per_angstrom": 0.088, "dopants": {"In": {"effective_coordination_number": 5.31, "oxygen_bond_angstrom": 2.154, "share_of_its_oxygens_on_Si": 0.24, "share_of_its_oxygens_on_Hf": 0.62}, "Nb": {"effective_coordination_number": 4.41, "oxygen_bond_angstrom": 1.9, "share_of_its_oxygens_on_Si": 0.2, "share_of_its_oxygens_on_Hf": 0.52}}, "Si_O_Si_bridges": 43, "oxygens_on_one_Si": 10, "O_O_bonds": 0}, "structure_from_the_learned_potentials": {"cell_angstrom": [10.5, 10.5, 31.0], "elements": "O Si O O O O O O Si Si O O O Si O O O Si O O Si O O O Si Si O Si Si Si Si O O O O O O Si Si O Si O Si O O O O O Si Si O O O Si O O O Si O O Si O Si O O Si Si O O O O O Hf O O O Hf O O O O O O O O O Hf O Hf O O O O O O O Hf O O O O O Hf O Hf O O O Hf O Hf Hf Hf O O O Hf O Hf Hf O O O Hf Hf O Hf O Hf O O Hf O O O Hf O Hf Hf Hf O Hf O O O O O O O O O O O O Nb Nb O O O O O O In In In O In Nb O Nb O O O Nb O In O In Nb O", "tags": "110000110001111101010001101100011000100010010101110001001001010101101000212111222211222212122122111221111212222212121111211221222122111112122111111111111111111111111111111111111111", "positions_angstrom": [[0.131, 5.849, 12.218], [0.635, 1.305, 9.451], [7.84, 9.416, 5.815], [8.157, 5.403, 7.604], [1.144, 0.239, 6.062], [3.814, 4.537, 5.802], [7.33, 8.766, 10.154], [6.965, 0.898, 9.736], [5.002, 1.686, 6.337], [2.759, 5.348, 6.765], [5.724, 2.92, 5.591], [3.332, 10.102, 12.412], [5.052, 9.842, 10.55], [4.947, 10.227, 12.128], [5.258, 4.08, 12.465], [9.964, 9.6, 15.033], [7.448, 3.324, 9.112], [9.298, 5.579, 11.359], [1.737, 1.59, 8.184], [5.411, 9.147, 13.308], [8.158, 5.497, 5.976], [0.932, 2.723, 5.864], [3.029, 6.828, 6.183], [9.42, 5.186, 9.783], [8.468, 8.409, 11.259], [9.995, 9.21, 8.867], [9.848, 8.622, 10.37], [9.69, 2.77, 11.773], [6.322, 9.556, 6.381], [4.019, 7.942, 6.799], [8.679, 4.283, 8.654], [5.11, 5.461, 10.187], [2.497, 4.59, 13.518], [1.177, 5.092, 6.664], [6.14, 9.698, 7.999], [0.122, 8.522, 5.819], [8.7, 1.771, 12.541], [4.744, 5.787, 8.661], [5.435, 4.437, 6.046], [9.903, 0.354, 8.917], [4.599, 4.116, 10.974], [5.652, 0.36, 5.72], [0.051, 3.935, 6.441], [2.969, 4.089, 11.033], [9.838, 3.474, 7.836], [5.174, 2.801, 10.25], [8.956, 8.503, 7.855], [1.513, 0.667, 10.699], [2.106, 0.649, 12.222], [6.264, 2.242, 9.2], [4.578, 7.365, 8.235], [5.369, 8.294, 5.967], [9.338, 4.465, 5.488], [0.964, 10.276, 14.894], [8.583, 6.984, 5.576], [2.973, 9.179, 6.708], [10.246, 2.452, 10.26], [1.333, 9.26, 6.665], [5.412, 1.902, 7.882], [0.595, 3.245, 12.498], [9.041, 8.372, 6.233], [5.91, 0.96, 12.537], [1.845, 1.586, 6.564], [9.368, 4.894, 14.644], [5.596, 4.886, 7.608], [2.211, 3.508, 12.356], [6.367, 9.894, 9.583], [3.397, 1.702, 6.154], [8.374, 9.256, 12.587], [3.217, 5.222, 8.347], [0.969, 8.95, 8.222], [6.674, 5.241, 5.347], [6.524, 7.72, 25.227], [0.261, 2.706, 18.021], [10.48, 5.981, 25.6], [9.322, 5.991, 22.063], [8.053, 9.505, 20.057], [1.165, 6.242, 21.068], [2.422, 9.477, 25.647], [5.227, 9.469, 25.596], [2.741, 4.222, 23.823], [0.022, 4.233, 23.637], [5.692, 1.683, 17.57], [2.858, 2.134, 17.916], [2.423, 5.972, 25.641], [7.997, 0.723, 23.836], [6.523, 0.72, 25.223], [7.669, 9.474, 25.653], [2.889, 5.669, 20.209], [0.028, 0.724, 23.64], [2.147, 5.112, 18.34], [10.473, 2.485, 25.591], [2.747, 0.722, 23.832], [4.12, 9.495, 21.951], [5.278, 7.714, 23.638], [8.0, 7.727, 23.842], [4.094, 0.418, 17.469], [6.531, 7.605, 19.51], [3.701, 7.601, 20.055], [5.27, 4.219, 23.63], [2.417, 2.476, 25.642], [4.392, 10.476, 15.607], [5.615, 0.719, 21.519], [4.246, 2.427, 21.996], [5.585, 4.189, 21.513], [0.03, 7.738, 23.647], [4.72, 7.962, 16.253], [7.994, 4.228, 23.83], [3.861, 5.971, 24.114], [7.664, 2.474, 25.642], [9.112, 5.977, 24.126], [1.273, 4.226, 25.22], [2.988, 9.538, 20.183], [5.276, 0.716, 23.635], [9.245, 9.508, 21.929], [5.226, 5.965, 25.592], [5.363, 7.65, 21.406], [9.534, 0.643, 19.65], [10.413, 7.731, 21.541], [7.955, 5.318, 15.974], [5.222, 2.472, 25.589], [6.803, 2.472, 21.849], [6.916, 4.06, 19.905], [1.279, 7.727, 25.23], [1.274, 0.726, 25.225], [4.047, 5.902, 21.974], [3.863, 9.473, 24.119], [7.669, 5.97, 25.651], [9.107, 2.477, 24.117], [9.571, 2.504, 21.87], [10.479, 9.485, 25.611], [3.857, 2.473, 24.112], [1.839, 3.865, 20.861], [6.551, 6.026, 21.636], [4.292, 0.688, 19.948], [8.151, 2.525, 20.307], [1.662, 0.961, 20.17], [6.519, 4.221, 25.218], [0.76, 0.672, 18.198], [9.116, 9.477, 24.131], [2.748, 7.725, 23.835], [0.069, 4.411, 21.5], [2.447, 9.945, 18.252], [9.163, 7.702, 19.989], [0.862, 6.889, 14.843], [6.618, 6.369, 17.114], [6.592, 9.331, 21.496], [2.159, 9.146, 14.906], [4.511, 3.606, 15.839], [7.629, 3.682, 17.018], [7.328, 8.907, 15.699], [1.14, 0.8, 16.135], [9.202, 6.876, 16.633], [4.301, 4.236, 19.94], [3.981, 8.686, 14.709], [0.606, 5.378, 14.113], [9.387, 4.304, 19.933], [6.64, 4.502, 14.646], [1.315, 9.132, 21.18], [3.978, 6.943, 14.02], [8.67, 4.115, 11.871], [2.862, 2.051, 12.557], [6.959, 2.873, 13.0], [4.508, 5.011, 14.28], [7.251, 10.216, 13.954], [7.87, 9.212, 18.009], [3.154, 2.449, 20.153], [6.175, 2.779, 16.209], [1.255, 4.156, 15.684], [6.23, 8.178, 17.485], [10.394, 9.414, 17.726], [6.963, 1.673, 14.862], [7.043, 0.824, 20.004], [1.706, 3.619, 17.341], [5.074, 9.401, 18.344], [0.161, 0.579, 21.515], [8.286, 6.808, 11.55], [7.934, 5.945, 20.016], [9.182, 8.699, 16.537], [1.003, 0.38, 13.367]]}, "structure_after_r2SCAN": {"cell_angstrom": [10.5, 10.5, 31.0], "elements": "O Si O O O O O O Si Si O O O Si O O O Si O O Si O O O Si Si O Si Si Si Si O O O O O O Si Si O Si O Si O O O O O Si Si O O O Si O O O Si O O Si O Si O O Si Si O O O O O Hf O O O Hf O O O O O O O O O Hf O Hf O O O O O O O Hf O O O O O Hf O Hf O O O Hf O Hf Hf Hf O O O Hf O Hf Hf O O O Hf Hf O Hf O Hf O O Hf O O O Hf O Hf Hf Hf O Hf O O O O O O O O O O O O Nb Nb O O O O O O In In In O In Nb O Nb O O O Nb O In O In Nb O", "tags": "110000110001111101010001101100011000100010010101110001001001010101101000212111222211222212122122111221111212222212121111211221222122111112122111111111111111111111111111111111111111", "positions_angstrom": [[0.218, 5.826, 12.156], [0.649, 1.291, 9.437], [7.84, 9.416, 5.815], [8.157, 5.403, 7.604], [1.144, 0.239, 6.062], [3.814, 4.537, 5.802], [7.327, 8.73, 10.156], [6.996, 0.874, 9.725], [5.002, 1.686, 6.337], [2.759, 5.348, 6.765], [5.724, 2.92, 5.591], [3.337, 9.987, 12.37], [5.036, 9.822, 10.474], [4.945, 10.14, 12.06], [5.274, 4.002, 12.426], [9.994, 9.364, 14.915], [7.448, 3.324, 9.112], [9.352, 5.564, 11.344], [1.737, 1.59, 8.184], [5.443, 8.992, 13.155], [8.158, 5.497, 5.976], [0.932, 2.723, 5.864], [3.029, 6.828, 6.183], [9.428, 5.197, 9.763], [8.485, 8.384, 11.246], [9.995, 9.21, 8.867], [9.859, 8.604, 10.359], [9.725, 2.759, 11.751], [6.322, 9.556, 6.381], [4.019, 7.942, 6.799], [8.679, 4.283, 8.654], [5.098, 5.428, 10.183], [2.573, 4.497, 13.467], [1.177, 5.092, 6.664], [6.14, 9.698, 7.999], [0.122, 8.522, 5.819], [8.731, 1.739, 12.474], [4.744, 5.787, 8.661], [5.435, 4.437, 6.046], [9.903, 0.354, 8.917], [4.608, 4.063, 10.945], [5.652, 0.36, 5.72], [0.051, 3.935, 6.441], [2.982, 3.971, 10.99], [9.838, 3.474, 7.836], [5.197, 2.75, 10.237], [8.956, 8.503, 7.855], [1.539, 0.605, 10.646], [2.114, 0.541, 12.166], [6.288, 2.214, 9.186], [4.578, 7.365, 8.235], [5.369, 8.294, 5.967], [9.338, 4.465, 5.488], [0.96, 10.086, 14.764], [8.583, 6.984, 5.576], [2.973, 9.179, 6.708], [10.302, 2.454, 10.246], [1.333, 9.26, 6.665], [5.412, 1.902, 7.882], [0.635, 3.195, 12.488], [9.041, 8.372, 6.233], [5.88, 0.871, 12.512], [1.845, 1.586, 6.564], [9.423, 4.814, 14.486], [5.596, 4.886, 7.608], [2.254, 3.402, 12.331], [6.388, 9.873, 9.571], [3.397, 1.702, 6.154], [8.4, 9.26, 12.552], [3.217, 5.222, 8.347], [0.969, 8.95, 8.222], [6.674, 5.241, 5.347], [6.619, 7.464, 25.018], [0.358, 2.493, 17.88], [10.575, 5.726, 25.391], [9.403, 5.742, 21.862], [8.123, 9.267, 19.872], [1.213, 5.992, 20.813], [2.517, 9.222, 25.438], [5.322, 9.213, 25.387], [2.836, 3.966, 23.614], [0.116, 3.977, 23.428], [5.75, 1.494, 17.463], [2.936, 1.888, 17.726], [2.518, 5.716, 25.432], [8.092, 0.467, 23.627], [6.618, 0.465, 25.014], [7.764, 9.218, 25.444], [2.955, 5.422, 19.993], [0.122, 0.469, 23.431], [2.221, 4.872, 18.138], [10.568, 2.229, 25.382], [2.842, 0.467, 23.623], [4.194, 9.25, 21.734], [5.372, 7.459, 23.429], [8.094, 7.472, 23.633], [4.191, 0.189, 17.344], [6.578, 7.334, 19.306], [3.766, 7.339, 19.853], [5.365, 3.963, 23.421], [2.512, 2.221, 25.433], [4.542, 10.239, 15.48], [5.679, 0.463, 21.309], [4.319, 2.165, 21.783], [5.658, 3.943, 21.3], [0.124, 7.483, 23.438], [4.762, 7.721, 16.043], [8.088, 3.973, 23.621], [3.956, 5.716, 23.904], [7.759, 2.218, 25.433], [9.206, 5.722, 23.917], [1.368, 3.97, 25.011], [3.06, 9.265, 19.976], [5.371, 0.46, 23.426], [9.33, 9.263, 21.721], [5.321, 5.709, 25.383], [5.444, 7.383, 21.19], [9.587, 0.429, 19.463], [10.477, 7.47, 21.327], [8.04, 5.118, 15.865], [5.317, 2.217, 25.38], [6.874, 2.226, 21.645], [6.973, 3.806, 19.694], [1.374, 7.472, 25.021], [1.368, 0.47, 25.016], [4.13, 5.646, 21.761], [3.957, 9.217, 23.91], [7.764, 5.714, 25.442], [9.202, 2.222, 23.908], [9.646, 2.257, 21.665], [10.574, 9.23, 25.402], [3.952, 2.217, 23.903], [1.927, 3.629, 20.703], [6.638, 5.771, 21.424], [4.355, 0.439, 19.732], [8.214, 2.272, 20.112], [1.736, 0.72, 19.99], [6.614, 3.966, 25.009], [0.822, 0.459, 18.037], [9.21, 9.222, 23.922], [2.842, 7.469, 23.626], [0.139, 4.169, 21.288], [2.51, 9.721, 18.057], [9.21, 7.455, 19.791], [0.943, 6.73, 14.912], [6.621, 6.104, 16.952], [6.663, 9.073, 21.291], [2.195, 9.009, 14.781], [4.558, 3.473, 15.774], [7.756, 3.472, 16.892], [7.373, 8.632, 15.56], [1.124, 0.624, 15.99], [9.246, 6.632, 16.631], [4.371, 3.983, 19.728], [4.0, 8.52, 14.526], [0.682, 5.283, 14.041], [9.447, 4.053, 19.73], [6.694, 4.32, 14.563], [1.38, 8.873, 20.949], [3.98, 6.803, 13.815], [8.728, 4.104, 11.844], [2.866, 1.932, 12.551], [6.958, 2.746, 12.937], [4.577, 4.914, 14.247], [7.2, 10.061, 13.949], [7.904, 8.994, 17.837], [3.214, 2.212, 19.956], [6.224, 2.633, 16.143], [1.241, 3.914, 15.511], [6.265, 7.928, 17.28], [10.449, 9.186, 17.603], [6.989, 1.52, 14.804], [7.098, 0.572, 19.809], [1.79, 3.378, 17.139], [5.113, 9.117, 18.186], [0.234, 0.338, 21.32], [8.336, 6.788, 11.577], [7.996, 5.69, 19.764], [9.25, 8.451, 16.432], [0.978, 0.234, 13.261]]}, "run_times": ["melt and quench of 2 cells with the learned potential PET-MAD, 64 runs (180 atoms): 2,372 to 5,645 s each on 4 vCPUs (AMD EPYC, Intel Xeon).", "r²SCAN relaxation, 128 runs (180 atoms): 135 to 1,018 s each on 16 vCPUs (AMD EPYC, Intel Xeon).", "HSE06 single point, 4 runs (180 atoms): 771 to 895 s each on 16 vCPUs (AMD EPYC)."]}